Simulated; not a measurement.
{"formula": "Tl5YBr8", "space_group": "P1", "property": "relaxed structure and formation energy", "method": {"name": "r²SCAN+rVV10", "program": "our DFT code"}, "notes": ["The values with spin–orbit coupling rest on a further run, with no atom moved. All the others leave it out. In our tests on six compounds, our DFT code and VASP differed by 0.01 eV per atom on average in the coupling's effect on the formation energy.", "The hull is built from a list of measured and predicted phases of these elements, in the same method. Most of those were relaxed by a learned potential and then loosely by DFT, which in a few left the potential's cell as it was.", "In our tests the cohesive energies of 22 transition metals missed by 0.4 eV per atom on average, and a compound carries its elements' errors in proportion.", "Without spin–orbit coupling, which lowers free atoms of Tl, Pb, Bi and Po, the cohesive energy is too high.", "A label such as Tl1 counts that element's sites, in the structure's order.", "Our list of phases has no other structure of this formula, so none was compared.", "The gap of a halide in r²SCAN+rVV10 is typically 25 to 35% too narrow, by our tests.", "With spin–orbit coupling a gap in r²SCAN+rVV10 is usually too narrow, so it needn't be nearer the real one than the gap without."], "values": {"formation_energy_eV_per_atom": -1.279, "energy_above_hull_meV_per_atom": 36, "cohesive_energy_eV_per_atom": 3.28, "band_gap_eV": 3.17, "gap_is_direct": false, "least_direct_gap_eV": 3.26, "density_g_per_cm3": 6.43, "volume_Å3_per_atom": 32.29, "magnetic_order": "none", "formation_energy_with_spin_orbit_eV_per_atom": -1.216, "band_gap_with_spin_orbit_eV": 2.88, "least_direct_gap_with_spin_orbit_eV": 3.02, "dimensions_of_bonding": 3, "is_polar": true, "nearest_neighbours_Å": {"Y–Br": 2.82, "Tl–Br": 3.11}, "neighbours": {"Tl1": "8 Br at 3.18 to 3.64 Å", "Tl2": "8 Br at 3.24 to 3.81 Å", "Tl3": "8 Br at 3.23 to 3.76 Å", "Tl4": "7 Br at 3.17 to 3.64 Å", "Tl5": "6 Br at 3.11 to 3.54 Å [1 more Br at 3.74 Å]", "Y": "7 Br at 2.82 to 2.98 Å", "Br1, Br3, Br4, Br6, Br7 and Br8": "1 Y at 2.85 to 2.98 Å and 5 Tl at 3.24 to 3.81 Å", "Br2": "5 Tl at 3.11 to 3.37 Å", "Br5": "1 Y at 2.82 Å and 3 Tl (1 at 3.26, 1 at 3.33 and 1 at 3.39 Å)"}, "lowest_mixture_of_other_formulas": [{"formula": "Tl2YBr5", "space_group": "Pnma", "share_of_atoms": 0.571, "formation_energy_eV_per_atom": -1.586, "structure_is_by_analogy": true}, {"formula": "TlBr", "space_group": "Pm-3m", "share_of_atoms": 0.429, "formation_energy_eV_per_atom": -0.954, "structure_is_from": "the Materials Project"}], "energy_above_that_mixture_meV_per_atom": 36}, "structure": {"cell": {"a": 8.168, "b": 8.042, "c": 8.466, "alpha": 108.27, "beta": 106.51, "gamma": 108.71}, "sites": [["Tl", "1a", 0, 0, 0], ["Tl", "1a", 0.1022, 0.233, 0.587], ["Tl", "1a", 0.2495, 0.7524, 0.4972], ["Tl", "1a", 0.4633, 0.8556, 0.0684], ["Tl", "1a", 0.5879, 0.4871, 0.3782], ["Y", "1a", 0.772, 0.3973, 0.9219], ["Br", "1a", 0.1752, 0.4766, 0.0836], ["Br", "1a", 0.3444, 0.0865, 0.3572], ["Br", "1a", 0.395, 0.156, 0.8777], ["Br", "1a", 0.5389, 0.5671, 0.7609], ["Br", "1a", 0.7241, 0.0411, 0.6656], ["Br", "1a", 0.8336, 0.2719, 0.2209], ["Br", "1a", 0.8567, 0.7417, 0.2284], ["Br", "1a", 0.9656, 0.5807, 0.7317]], "relaxed_in": "r²SCAN+rVV10", "before_relaxation": {"source": "a calculated one from the Alexandria database", "space_group": "P1", "cell": {"a": 8.224, "b": 8.299, "c": 8.924, "alpha": 107.81, "beta": 106.66, "gamma": 108.27}, "sites": [["Tl", "1a", 0, 0, 0], ["Tl", "1a", 0.1127, 0.2409, 0.5839], ["Tl", "1a", 0.2703, 0.7842, 0.4919], ["Tl", "1a", 0.452, 0.8413, 0.0502], ["Tl", "1a", 0.6178, 0.4828, 0.3989], ["Y", "1a", 0.7828, 0.403, 0.9358], ["Br", "1a", 0.1863, 0.489, 0.1066], ["Br", "1a", 0.3478, 0.0844, 0.342], ["Br", "1a", 0.3981, 0.1583, 0.8661], ["Br", "1a", 0.549, 0.5613, 0.7633], ["Br", "1a", 0.7462, 0.069, 0.6873], ["Br", "1a", 0.8263, 0.26, 0.208], ["Br", "1a", 0.8515, 0.7303, 0.2208], ["Br", "1a", 0.9826, 0.5817, 0.7528]]}}, "notes_on_the_results": {"notes": ["DFT reaches this structure both by itself and after a learned potential has taken the relaxation's first steps. No distortion of lower symmetry was looked for, except any that an order of spins or orbitals brings, so the crystal may be unstable against one.", "Through its 6 to 8 Br, each Tl shares faces with 1 to 5 Tl and 0 to 2 Y, edges with 3 to 7 Tl and 0 to 3 Y, and corners with 5 to 8 Tl and 0 to 2 Y. Through its 7 Br, Y shares faces with 4 Tl, edges with 7 Tl, and corners with 6 Tl.", "The formation energy is relative to hcp Tl, hcp Y (ferromagnetic in r²SCAN+rVV10, unlike the real metal; the moments lower that metal by about 40 meV per Y atom) and solid Br₂.", "No moments survive from a start with parallel spins.", "The band gap is indirect, from the zone-boundary point k = (0.5, −0.5, 0) to the zone-boundary point k = (0.5, 0, −0.5). The least direct gap lies at the zone-boundary point k = (0.5, 0, −0.5). Here k is in the reciprocal axes of the conventional cell."], "on_the_method": {"known_error": "On compounds with a large volume per atom in our tests, it missed measured formation enthalpies by 0.06 eV per atom and volumes by 1.7% on average. Its competing phases and elements may have used any of our builds. Put on one zero, their energies agreed within 0.13 meV per atom in nine of ten, but about one magnetic run in fifty ended in another state."}}, "run_times": {"relaxation_and_ground_state": ["The learned potential PET-MAD, first guess at the structure, which DFT may not use (14 atoms): 13 s on 4 vCPUs (Intel Xeon).", "Our DFT code, r²SCAN+rVV10 single point, 2 runs (14 atoms, 3×3×3 k-mesh, spin-polarised): 16 to 17 s each on 16 vCPUs (Intel Xeon).", "Our DFT code, r²SCAN+rVV10 single point (14 atoms, 18 k-points): 17 s on 4 vCPUs (Intel Xeon).", "Our DFT code, r²SCAN+rVV10 relaxation, 3 runs (14 atoms): from 17 s (18 k-points, 5 steps) to 30 s (96 k-points, 2 steps) on 16 vCPUs (Intel Xeon), summing to 75 s.", "Our DFT code, r²SCAN+rVV10 single point with band energies, 3 runs (14 atoms, 3×3×3 k-mesh): from 9 s (bands at 15 k-points) to 42 s (bands at 120 k-points) on 16 vCPUs (Intel Xeon), summing to 87 s.", "Our DFT code, r²SCAN+rVV10+SOC single point with band energies, 2 runs (14 atoms, 18 k-points): 24 s (bands at 11 k-points) and 39 s (with a search for the band edges over many further k-points) on 16 vCPUs (Intel Xeon).", "Together these used 71 vCPU-minutes."]}}